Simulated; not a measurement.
{"material": "amorphous Nb₂₁Hf₁₂Te₆₇ oxide", "family": "optical oxide films and glasses", "design": {"base": "Te", "second": "Hf", "second_percent": 12, "third": "Nb", "third_percent": 21, "fourth": null, "fourth_percent": 0}, "nominal_atomic_percent": {"Hf": 3.86, "Nb": 6.76, "O": 67.79, "Te": 21.58}, "method": "One cell of this glass, which learned potentials quenched from the melt and DFT then relaxed. One cell's values scatter about the glass's. Springs kept the hot anions from pairing. So fast a quench leaves more disorder than a real glass has, and the composition may really crystallise or unmix. VASP then calculated the cells in r²SCAN+rVV10 at one k-point, without spin. A cell counts as relaxed if no force is over 0.15 eV/Å. A learned potential proposes how the ions follow a strain or a field, and directions in which it slides are pinned. That can leave one cell's modulus a fifth too high. The moduli are Voigt's averages, an upper bound. Neighbours are counted within 1.32 times the cation's usual distance to its three nearest anions, and their means are over the cations. The mean bond length averages each kind of bond's median. The formation energy is from the elements' crystals and molecules, whose runs had their own cutoff and k-meshes, with no correction. The electrons' responses are plain r²SCAN's. The spectrum is of independent electrons on a finer mesh, with the empty bands raised by HSE06's shift. Tauc's line is fitted where α is 30,000 to 200,000 per cm, and no gap is given where it ends well below the cells' lowest transitions. The index is at 633 nm, from ε∞ in a finite field, with that spectrum's dispersion.", "check_against_measurements": {"summary": "Against measurements on dense films and bulk glasses of oxides and oxynitrides, this method's mean error, and its root-mean-square error in a change, were: density 1% low and 5% (45 cases); Young's modulus 18% low and 21% (29 cases); index 1% high and 3% (34 cases); dielectric constant κ 3% low and 37% (76 cases); Tauc gap 13% low and 23% (31 cases, and 1 with no value). Over amorphous materials of all sorts, they were 1% high and 2% for 50 bond lengths, and 1% high and 13% for 53 coordination numbers. No formation energy or thermal conductivity was compared.", "properties": {"density": {"bar": "met", "least_change_taken_as_resolved": "12%"}, "Young's modulus": {"bar": "missed, with an error in a change of 21% (23% among films), against a bar of 11% and 64% for predicting no change", "least_change_taken_as_resolved": "26%"}, "refractive index": {"bar": "missed, with an error in a change of 4.1% among films, against a bar of 3.5% and 19% for predicting no change", "least_change_taken_as_resolved": "7%"}, "dielectric constant κ": {"bar": "missed, with an error in a change of 37% (45% among films), against a bar of 15% and 90% for predicting no change", "least_change_taken_as_resolved": "57%"}, "Tauc gap": {"bar": "missed, with an error in a change of 23%, against a bar of 9% and 39% for predicting no change", "least_change_taken_as_resolved": "26%"}, "mean bond length": {"bar": "missed, with an error in a change of 2.7% among films, against a bar of 2% and 22% for predicting no change", "least_change_taken_as_resolved": "4%"}, "mean coordination number": {"bar": "missed, with an error in a change of 13% (15% among films), against a bar of 10% and 69% for predicting no change", "least_change_taken_as_resolved": "17%"}}}, "atoms_in_the_cell": {"Hf": 4, "Nb": 6, "O": 65, "Te": 21}, "density_g_per_cm3": 5.578, "youngs_modulus_gpa": 44.287, "mean_coordination": 4.581, "mean_bond_length_angstrom": 1.979, "formation_energy_ev_per_atom": -1.814, "static_dielectric_constant": 17.717, "refractive_index": 2.11, "tauc_gap_ev": 3.98, "bulk_modulus_gpa": 30.874, "shear_modulus_gpa": 17.561, "electronic_dielectric_constant": 4.223, "hse06_gap_between_levels_at_gamma_ev": 4.197, "failures": [], "structure_from_the_learned_potential": {"cubic_cell_side_angstrom": 11.303, "positions_angstrom": {"Hf": [[4.878, 2.742, 8.326], [4.372, 4.619, 5.526], [5.063, 1.691, 4.43], [7.016, 5.898, 7.309]], "Nb": [[11.006, 10.41, 7.688], [6.958, 4.791, 3.699], [6.333, 4.529, 0.173], [1.209, 10.61, 1.261], [6.97, 7.939, 9.916], [1.767, 7.791, 6.277]], "O": [[9.103, 2.243, 9.159], [9.902, 4.751, 8.93], [2.615, 7.862, 8.289], [3.835, 5.688, 3.821], [5.543, 8.926, 11.262], [6.118, 6.271, 10.832], [8.891, 5.602, 6.362], [7.012, 8.431, 2.436], [1.952, 8.822, 1.503], [10.562, 5.551, 4.025], [5.485, 7.298, 8.26], [0.178, 8.71, 6.827], [4.427, 4.483, 1.13], [9.859, 3.404, 1.765], [5.449, 3.683, 3.973], [6.386, 5.795, 2.167], [4.536, 9.707, 2.403], [3.418, 6.37, 6.539], [8.171, 6.499, 3.822], [0.747, 3.046, 7.87], [7.498, 3.933, 7.729], [1.457, 10.194, 8.695], [5.074, 8.573, 4.814], [10.224, 10.657, 9.375], [4.242, 10.261, 8.848], [9.516, 0.527, 4.517], [3.339, 3.881, 9.193], [8.379, 3.646, 4.003], [4.439, 1.483, 10.003], [2.875, 9.358, 6.127], [4.269, 11.236, 4.909], [4.885, 1.385, 2.324], [11.078, 0.54, 0.558], [4.779, 2.674, 6.215], [11.05, 9.374, 0.367], [2.331, 10.922, 11.087], [1.018, 4.448, 10.176], [1.455, 7.192, 10.708], [0.216, 0.678, 6.909], [0.215, 10.365, 3.079], [2.117, 5.885, 1.73], [7.294, 7.773, 6.324], [8.924, 10.7, 2.078], [6.965, 1.336, 4.577], [5.112, 4.828, 7.597], [8.513, 1.705, 0.356], [8.236, 8.343, 0.021], [6.062, 0.958, 8.041], [2.184, 0.582, 2.315], [6.27, 5.508, 5.397], [2.465, 4.0, 6.073], [0.143, 3.232, 5.332], [3.08, 2.685, 3.758], [8.222, 4.425, 11.078], [9.806, 8.138, 2.492], [7.205, 10.268, 5.324], [0.564, 6.011, 6.273], [5.873, 3.584, 10.034], [6.998, 3.422, 1.889], [9.332, 10.38, 6.802], [7.98, 6.822, 8.866], [10.467, 6.136, 11.21], [2.904, 1.784, 7.931], [6.954, 9.502, 8.951], [1.777, 7.609, 4.501]], "Te": [[9.774, 9.987, 3.591], [1.625, 2.132, 6.306], [3.221, 2.174, 1.961], [9.666, 10.663, 11.267], [8.353, 7.209, 1.723], [6.059, 9.146, 6.423], [2.737, 9.408, 9.775], [6.127, 9.87, 1.485], [8.217, 0.53, 5.903], [1.869, 2.753, 9.435], [4.047, 6.142, 2.023], [0.989, 4.864, 4.767], [5.639, 0.053, 9.645], [3.505, 9.631, 4.281], [8.473, 2.294, 2.442], [0.082, 6.006, 9.586], [0.799, 7.248, 1.196], [3.855, 6.279, 8.438], [9.605, 6.787, 5.108], [9.328, 3.436, 7.693], [9.631, 3.143, 11.009]]}}, "structure_relaxed_by_dft": {"cubic_cell_side_angstrom": 11.411, "positions_angstrom": {"Hf": [[4.911, 2.799, 8.409], [4.418, 4.657, 5.575], [5.127, 1.697, 4.529], [7.037, 5.946, 7.381]], "Nb": [[11.14, 10.527, 7.76], [6.99, 4.83, 3.727], [6.361, 4.591, 0.176], [1.211, 10.68, 1.24], [7.013, 8.013, 9.984], [1.774, 7.882, 6.305]], "O": [[9.165, 2.322, 9.287], [9.989, 4.825, 8.98], [2.667, 7.959, 8.326], [3.877, 5.687, 3.841], [5.606, 9.007, 11.349], [6.206, 6.347, 10.975], [8.919, 5.682, 6.438], [7.09, 8.481, 2.374], [1.926, 8.877, 1.479], [10.648, 5.614, 4.224], [5.511, 7.331, 8.37], [0.227, 8.853, 6.863], [4.459, 4.577, 1.118], [9.896, 3.473, 1.784], [5.5, 3.684, 4.032], [6.372, 5.832, 2.227], [4.628, 9.728, 2.412], [3.51, 6.458, 6.56], [8.232, 6.52, 3.848], [0.777, 3.097, 7.96], [7.555, 4.005, 7.854], [1.494, 10.285, 8.773], [5.197, 8.689, 4.831], [10.359, 10.754, 9.462], [4.25, 10.386, 8.935], [9.568, 0.491, 4.529], [3.372, 3.915, 9.292], [8.427, 3.686, 3.993], [4.455, 1.506, 10.09], [2.975, 9.404, 6.139], [4.373, 11.305, 4.957], [4.962, 1.335, 2.415], [11.217, 0.529, 0.508], [4.816, 2.715, 6.291], [11.142, 9.478, 0.347], [2.374, 10.963, 11.193], [1.023, 4.499, 10.222], [1.447, 7.215, 10.818], [0.267, 0.703, 7.029], [0.216, 10.476, 3.063], [2.183, 5.977, 1.758], [7.309, 7.824, 6.378], [9.035, 10.795, 2.062], [7.032, 1.335, 4.708], [5.135, 4.872, 7.655], [8.61, 1.778, 0.374], [8.321, 8.398, 11.393], [6.07, 0.994, 8.134], [2.252, 0.524, 2.305], [6.318, 5.531, 5.455], [2.505, 4.04, 6.127], [0.155, 3.32, 5.467], [3.136, 2.577, 3.842], [8.263, 4.47, 11.169], [9.87, 8.201, 2.467], [7.316, 10.338, 5.44], [0.696, 6.074, 6.432], [5.881, 3.653, 10.135], [7.041, 3.477, 1.894], [9.479, 10.508, 6.857], [8.008, 6.888, 8.928], [10.551, 6.114, 11.309], [2.921, 1.86, 8.003], [6.993, 9.57, 9.014], [1.709, 7.708, 4.534]], "Te": [[9.884, 10.094, 3.566], [1.638, 2.199, 6.41], [3.296, 2.104, 2.044], [9.798, 10.78, 11.335], [8.452, 7.303, 1.653], [6.122, 9.234, 6.468], [2.765, 9.492, 9.835], [6.188, 9.929, 1.468], [8.326, 0.513, 5.958], [1.895, 2.809, 9.524], [4.129, 6.202, 2.064], [0.983, 4.949, 4.907], [5.63, 0.081, 9.722], [3.613, 9.711, 4.329], [8.516, 2.352, 2.434], [0.056, 6.052, 9.694], [0.854, 7.267, 1.212], [3.852, 6.356, 8.456], [9.576, 6.859, 5.154], [9.374, 3.482, 7.815], [9.691, 3.234, 11.139]]}}, "run_times": ["melt and quench on the learned potential PET-MAD-S 1.6 (with VASP's single points, to correct its pressure), 6 runs (96 to 103 atoms): 3,795 to 5,829 s each on 4 vCPUs (Intel Xeon).", "r²SCAN+rVV10 relaxation in VASP, 6 runs (96 to 103 atoms): 380 to 708 s each on 16 vCPUs (AMD EPYC, Intel Xeon).", "r²SCAN response to a field in VASP, 4 runs (96 to 103 atoms): 1,071 to 2,737 s each on 16 vCPUs (AMD EPYC, Intel Xeon).", "r²SCAN+rVV10 force constants in VASP, 4 runs (96 to 103 atoms): 558 to 661 s each on 16 vCPUs (AMD EPYC, Intel Xeon).", "r²SCAN+rVV10 elastic constants in VASP, 5 runs (96 to 103 atoms): 685 to 1,703 s each on 16 vCPUs (AMD EPYC, Intel Xeon).", "HSE06 levels in VASP, 4 runs (96 to 103 atoms): 208 to 260 s each on 16 vCPUs (AMD EPYC, Intel Xeon).", "r²SCAN optical spectrum in VASP, 4 runs (96 to 103 atoms): 620 to 1,016 s each on 16 vCPUs (AMD EPYC, Intel Xeon).", "r²SCAN+rVV10 elastic constants in VASP, with no result: 907 s on 16 vCPUs (Intel Xeon)."]}